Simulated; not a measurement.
{"formula": "La3ZnAlS7", "space_group": "P6_3", "property": "Seebeck coefficient against doping and temperature", "of": {"carriers": "holes"}, "method": {"name": "Boltzmann equation at a constant relaxation time, on r²SCAN's bands with spin–orbit coupling", "program": "The DFT code and BoltzTraP2 26.3.1", "known_error": "In our only tests with gaps over 1 eV in r²SCAN, on three oxides and TiCoSb, whose gaps reach 2.2 eV, it fell short of all 14 measured coefficients, typically by a third. Our checks add no k-points between the lines that a note describes, so a value can occasionally be off by several times what they show, above all where many bands cross near an edge, as in a supercell."}, "notes": ["Each mass is that of one parabolic band with as many holes and the same conductivity or Seebeck coefficient.", "The values without an axis are for grains of all orientations side by side.", "While one sign of carrier conducts, the coefficient depends on how the relaxation time changes with energy, and not on its length. The second set of values has scattering in proportion to the density of states, which in doped crystals missed measurements by more, nearly always falling short, and sometimes had the wrong sign.", "The highest power factor is sought among the dopings of 10¹⁷ to 10²¹ per cm³ that give the coefficient the carriers' own sign, and leave the Fermi level within 0.5 eV of the gap.", "Doping only moves the Fermi level in the static crystal's bands, which is crude at 10²¹ per cm³. Phonon drag and polarons are left out, and whether the crystal can be so doped or so heated isn't calculated.", "The remaining notes are on the crystal's structure and ground state.", "The gap in r²SCAN is typically 20 to 30% too narrow, by our tests."], "caution": "The crystal's structure or ground state is in some doubt; see the notes after the results.", "structure": {"cell": {"a": 10.277, "c": 6.118}, "sites": [["La", "6c", 0.1377, 0.3752, 0], ["Zn", "2a", 0, 0, 0.0635], ["Al", "2b", "1/3", "2/3", 0.4189], ["S", "2b", "1/3", "2/3", 0.7827], ["S", "6c", 0.0927, 0.2486, 0.5334], ["S", "6c", 0.1037, 0.5831, 0.2723]], "relaxed_in": "r²SCAN", "starting_structure": "a calculated one from the Materials Project"}, "values": {"net_doping_per_cm3": [1e+18, 1e+19, 1e+20, 1e+21], "seebeck_coefficient_microvolt_per_K": {"300 K": [543, 348, 174, 63], "600 K": [658, 460, 268, 106], "900 K": [714, 516, 320, 138]}, "seebeck_coefficient_with_scattering_by_density_of_states_microvolt_per_K": {"300 K": [448, 256, 101, 15], "600 K": [568, 371, 184, 45], "900 K": [635, 437, 243, 77]}, "seebeck_coefficient_by_axis_microvolt_per_K": {"a": {"300 K": [535, 341, 169, 55], "600 K": [647, 449, 258, 91], "900 K": [700, 502, 306, 122]}, "c": {"300 K": [563, 367, 185, 79], "600 K": [681, 483, 291, 133], "900 K": [740, 542, 346, 163]}}, "conductivity_over_relaxation_time_1e18_per_ohm_m_s": {"300 K": [0.023, 0.23, 2.1, 16], "600 K": [0.018, 0.18, 1.7, 13], "900 K": [0.014, 0.14, 1.4, 11]}, "conductivity_over_relaxation_time_by_axis_1e18_per_ohm_m_s": {"a": {"300 K": [0.025, 0.25, 2.2, 15], "600 K": [0.019, 0.18, 1.8, 13], "900 K": [0.014, 0.14, 1.3, 10]}, "c": {"300 K": [0.019, 0.19, 1.9, 16], "600 K": [0.017, 0.17, 1.7, 15], "900 K": [0.015, 0.15, 1.5, 14]}}, "fermi_level_below_the_valence_band_top_eV": {"300 K": [-0.09, -0.03, 0.04, 0.18], "600 K": [-0.26, -0.14, -0.01, 0.16], "900 K": [-0.45, -0.27, -0.09, 0.13]}, "conductivity_mass_in_electron_masses": {"300 K": [1.2, 1.2, 1.3, 1.8], "600 K": [1.6, 1.6, 1.6, 2.1], "900 K": [2.0, 2.0, 2.0, 2.5]}, "seebeck_mass_in_electron_masses": {"300 K": [1.5, 1.5, 1.6, 2.2], "600 K": [1.8, 1.8, 1.8, 1.9], "900 K": [1.8, 1.8, 1.9, 1.8]}, "highest_power_factor_over_relaxation_time_1e10_W_per_m_K2_s": {"300 K": 7.0, "600 K": 17, "900 K": 23}, "doping_at_that_power_factor_per_cm3": {"300 K": 3e+20, "600 K": 5e+20, "900 K": 6e+20}, "seebeck_coefficient_at_that_power_factor_microvolt_per_K": {"300 K": 104, "600 K": 153, "900 K": 176}, "gap_of_these_bands_eV": 2.67}, "ground_state": {"method": "r²SCAN", "program": "dft", "energy_above_hull_meV_per_atom": 7, "magnetic_order": "none"}, "notes_on_the_results": {"notes": ["The bands have a gap of 2.67 eV, against a gap of 2.72 eV without spin–orbit coupling. r²SCAN puts empty f bands too low and filled ones too high, so these results would be unreliable if the narrow f bands of La lay near a band edge, which this calculation doesn't tell.", "Within 0.3 eV of their top, the valence bands have maxima at Γ (one valley), at Γ (one valley, 0.04 eV lower) and at Γ (one valley, 0.16 eV lower).", "The sums count the calculated bands' states within 1.2 eV of the band edges, with BoltzTraP2's limit on the Fermi function's argument (fd._FD_XMAX) set to 60. For the second set, our script finds the mean squared velocity at each energy in bins of 0.005 meV, on up to eight randomly shifted k-meshes.", "BoltzTraP2 interpolated the bands from 322 k-points that symmetry leaves distinct, and misses further points near the edges by about 2 meV. The crystal's lattice planes lie up to 8.9 Å apart, so each k-point near a band edge was put on a line of 16 across the zone, at right angles to those planes. As a check, the sums were repeated with lines of half as many, with other random shifts. That changes the given tables of Seebeck coefficients and conductivities by 3% or less, with a coefficient's size taken as at least 86 μV/K and at most 500.", "The remaining notes are on the crystal's structure and ground state.", "The crystal's relaxation moved far from the starting structure."]}, "run_times": {"this_property": ["r²SCAN+SOC single point with band energies, 3 runs (24 atoms, 36 k-points): from 31 s (bands at 3 k-points) to 2.7 min (bands at 85 k-points) on 16 vCPUs (AMD EPYC), summing to 4.0 min.", "r²SCAN+SOC single point with band energies, 2 runs (24 atoms, 36 k-points, bands at 130 k-points): 6.0 to 14 min each on 16 vCPUs (Intel Xeon).", "BoltzTraP2, band interpolation and Boltzmann transport, 2 runs (24 atoms, 74 bands): 43 s (105 irreducible k-points) and 44 s (322 irreducible k-points) on 4 vCPUs (AMD EPYC).", "BoltzTraP2, band interpolation and search for valleys (24 atoms, 74 bands, 68 irreducible k-points): 2 s on 4 vCPUs (Intel Xeon).", "Together these used 6.5 vCPU-hours."]}}